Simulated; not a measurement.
{"series": "Ions by the loss of CO from Co(CO)2X, in the gas", "what_changes": "the ligand X", "about": "These values are gathered from the members' own records, and the series may have further members that aren't given here. A pair of members is compared in the methods that have both. The methods disagree on it if two put it in opposite orders, each by more than any stated margin, and it's otherwise too close to tell if one is within that margin. Signs are counted likewise. A percentage is null where the mean size is within the margin. Agreement between methods doesn't show that they're right.", "quantities": [{"quantity": "the threshold at 0 K of dissociative ionisation, in eV", "methods_and_checks": ["A threshold is the least energy that an electron has to bring for the parts at rest, with no barrier or resonance calculated, and a negative one means that the step gives out energy. Single points in PySCF, in a triple-zeta basis with diffuse functions (quadruple zeta for CCSD(T)), on ωB97X-D3(BJ) structures, with a shared spin–orbit shift and, unless the value is vertical, zero-point energy. A member may never have been made. Each ion has the lowest form that any start reached. Other isomers weren't searched for, and may lie lower. The check that follows covers only the members that are marked as within it. On 16 measured thresholds of dissociative ionisation (of halomethanes, three hydrides and three carbonyls), ωB97M-V is off by a mean of 0.25 eV (2.1%), which passes the limit of 3% that was set beforehand, as do its trends."], "members": [{"member": "e⁻ + CoCp(CO)2 → CoCp(CO)⁺ + CO + 2 e⁻ (X = Cp)", "note": "The methods disagree on the spin of CoCp(CO)⁺: the doublet is lower in r²SCAN-D4, by up to 0.11 eV. The relaxed CoCp(CO)⁺ is taken as the quartet in every method. ωB97M-V is 1.03 eV from CCSD(T) for this value, so the main value is unsure. Its own record has more doubts.", "ωB97M-V": 8.3, "PBE0-D3(BJ)": 8.63, "r²SCAN-D4": 9.53, "B2GP-PLYP-D3(BJ)": 10.32, "CCSD(T)": 9.34}, {"member": "e⁻ + Co(MeCp)(CO)2 → Co(MeCp)(CO)⁺ + CO + 2 e⁻ (X = MeCp, methylcyclopentadienyl)", "note": "The methods disagree on the spin of Co(MeCp)(CO)⁺: the doublet is lower in r²SCAN-D4 and B2GP-PLYP-D3(BJ), by up to 0.31 eV. The relaxed Co(MeCp)(CO)⁺ is taken as the quartet in every method. The double hybrid lies 0.93 eV outside the other functionals' range for this value. Either side may be wrong, as where one determinant describes a species badly.", "ωB97M-V": 8.22, "PBE0-D3(BJ)": 8.51, "r²SCAN-D4": 9.37, "B2GP-PLYP-D3(BJ)": 10.3}, {"member": "e⁻ + Co(allyl)(CO)2 → Co(allyl)(CO)⁺ + CO + 2 e⁻ (X = allyl, allyl)", "note": "ωB97M-V is 0.93 eV from CCSD(T) for this value, so the main value is unsure. CCSD(T) is unsure, since its triples move it by 1.16 eV for this value. Its own record has more doubts.", "ωB97M-V": 8.1, "PBE0-D3(BJ)": 8.49, "r²SCAN-D4": 9.17, "B2GP-PLYP-D3(BJ)": 9.9, "CCSD(T)": 9.02}, {"member": "e⁻ + CoH(CO)2 → CoH(CO)⁺ + CO + 2 e⁻ (X = H)", "note": "The methods disagree on the spin of CoH(CO)⁺: the doublet is lower in r²SCAN-D4, by up to 0.13 eV. The relaxed CoH(CO)⁺ is taken as the quartet in every method. CCSD(T) is unsure, since its triples move it by 0.82 eV for this value.", "ωB97M-V": 8.9, "PBE0-D3(BJ)": 9.25, "r²SCAN-D4": 9.97, "B2GP-PLYP-D3(BJ)": 9.54, "CCSD(T)": 9.24}, {"member": "e⁻ + CoMe(CO)2 → CoMe(CO)⁺ + CO + 2 e⁻ (X = Me)", "note": "ωB97M-V is 0.35 eV from CCSD(T) for this value, so the main value is unsure. CCSD(T) is unsure, since its triples move it by 0.76 eV for this value.", "ωB97M-V": 8.48, "PBE0-D3(BJ)": 8.77, "r²SCAN-D4": 9.33, "B2GP-PLYP-D3(BJ)": 9.11, "CCSD(T)": 8.83}, {"member": "e⁻ + Co(SiH3)(CO)2 → Co(SiH3)(CO)⁺ (rearranged) + CO + 2 e⁻ (X = SiH3, silyl)", "note": "Co(SiH3)(CO)⁺ has 1 new Co–H contact at a bonding distance (1.70 Å). So this value isn't comparable with an intact ion's. The methods disagree on the spin of Co(SiH3)(CO)2: the singlet is lower in r²SCAN-D4 and B2GP-PLYP-D3(BJ), by up to 0.77 eV. The relaxed Co(SiH3)(CO)2 is taken as the triplet in every method. In ωB97M-V, Co(SiH3)(CO)⁺ is a mixture of spins (⟨S²⟩ is 1.02, against 0.75 for a pure doublet), and no energy is corrected for that.", "ωB97M-V": 8.29, "PBE0-D3(BJ)": 8.6, "r²SCAN-D4": 8.8, "B2GP-PLYP-D3(BJ)": 8.65, "CCSD(T)": 8.4}, {"member": "e⁻ + Co(SiCl3)(CO)2 → Co(SiCl3)(CO)⁺ (rearranged) + CO + 2 e⁻ (X = SiCl3, trichlorosilyl)", "note": "Co(SiCl3)(CO)⁺ has 1 new Co–Cl contact at a bonding distance (2.24 Å). So this value isn't comparable with an intact ion's. The methods disagree on the spin of Co(SiCl3)(CO)2: the singlet is lower in r²SCAN-D4 and B2GP-PLYP-D3(BJ), by up to 0.83 eV. The relaxed Co(SiCl3)(CO)2 is taken as the triplet in every method. In the reference determinant of B2GP-PLYP-D3(BJ), Co(SiCl3)(CO)⁺ is a mixture of spins (⟨S²⟩ is 1.30, against 0.75 for a pure doublet), which makes B2GP-PLYP-D3(BJ) less sure.", "ωB97M-V": 8.34, "PBE0-D3(BJ)": 8.55, "r²SCAN-D4": 8.67, "B2GP-PLYP-D3(BJ)": 8.63}, {"member": "e⁻ + CoF(CO)2 → CoF(CO)⁺ + CO + 2 e⁻ (X = F)", "note": "CCSD(T) is unsure, since its triples move it by 0.79 eV for this value. In the reference determinant of B2GP-PLYP-D3(BJ), CoF(CO)2 is a mixture of spins (⟨S²⟩ is 2.24, against 2.00 for a pure triplet), which makes B2GP-PLYP-D3(BJ) less sure.", "ωB97M-V": 9.45, "PBE0-D3(BJ)": 9.78, "r²SCAN-D4": 10.51, "B2GP-PLYP-D3(BJ)": 9.81, "CCSD(T)": 9.7}, {"member": "e⁻ + CoCl(CO)2 → CoCl(CO)⁺ + CO + 2 e⁻ (X = Cl)", "note": "CCSD(T) is unsure, since its triples move it by 0.74 eV for this value.", "ωB97M-V": 9.59, "PBE0-D3(BJ)": 9.85, "r²SCAN-D4": 10.46, "B2GP-PLYP-D3(BJ)": 10.16, "CCSD(T)": 9.85}, {"member": "e⁻ + CoBr(CO)2 → CoBr(CO)⁺ + CO + 2 e⁻ (X = Br)", "note": "CCSD(T) is unsure, since its triples move it by 0.70 eV for this value.", "ωB97M-V": 9.53, "PBE0-D3(BJ)": 9.76, "r²SCAN-D4": 10.31, "B2GP-PLYP-D3(BJ)": 10.14, "CCSD(T)": 9.78}, {"member": "e⁻ + CoI(CO)2 → CoI(CO)⁺ + CO + 2 e⁻ (X = I)", "note": "The methods disagree on the spin of CoI(CO)⁺: the doublet is lower in B2GP-PLYP-D3(BJ), by up to 0.09 eV. The relaxed CoI(CO)⁺ is taken as the quartet in every method. CCSD(T) is unsure, since its triples move it by 0.64 eV for this value.", "ωB97M-V": 9.32, "PBE0-D3(BJ)": 9.49, "r²SCAN-D4": 9.94, "B2GP-PLYP-D3(BJ)": 10.02, "CCSD(T)": 9.58}], "agreement": {"margin": 0.05, "all methods": {"on_each_member's_sign": {"agree": 11, "disagree": 0}, "on_each_pair's_order": {"agree": 26, "disagree": 21, "too_close_to_tell": 8}}, "PBE0-D3(BJ) against ωB97M-V": {"on_each_member's_sign": {"agree": 11, "disagree": 0}, "on_each_pair's_order": {"agree": 49, "disagree": 0, "too_close_to_tell": 6}, "mean_difference": 0.287, "mean_absolute_difference_as_percent_of_the_mean_size": 3.3, "mean_absolute_difference_in_changes_between_members_as_percent_of_their_mean_size": 11.3}, "r²SCAN-D4 against ωB97M-V": {"on_each_member's_sign": {"agree": 11, "disagree": 0}, "on_each_pair's_order": {"agree": 43, "disagree": 6, "too_close_to_tell": 6}, "mean_difference": 0.867, "mean_absolute_difference_as_percent_of_the_mean_size": 9.9, "mean_absolute_difference_in_changes_between_members_as_percent_of_their_mean_size": 49.0}, "B2GP-PLYP-D3(BJ) against ωB97M-V": {"on_each_member's_sign": {"agree": 11, "disagree": 0}, "on_each_pair's_order": {"agree": 30, "disagree": 20, "too_close_to_tell": 5}, "mean_difference": 0.915, "mean_absolute_difference_as_percent_of_the_mean_size": 10.4, "mean_absolute_difference_in_changes_between_members_as_percent_of_their_mean_size": 107.6}, "CCSD(T) against ωB97M-V": {"on_each_member's_sign": {"agree": 9, "disagree": 0}, "on_each_pair's_order": {"agree": 31, "disagree": 4, "too_close_to_tell": 1}, "mean_difference": 0.42, "mean_absolute_difference_as_percent_of_the_mean_size": 4.7, "mean_absolute_difference_in_changes_between_members_as_percent_of_their_mean_size": 46.9}}}, {"quantity": "the threshold at 0 K of dissociative attachment, with the electron on what remains, in eV", "methods_and_checks": ["A threshold is the least energy that an electron has to bring for the parts at rest, with no barrier or resonance calculated, and a negative one means that the step gives out energy. Single points in PySCF, in a triple-zeta basis with diffuse functions (quadruple zeta for CCSD(T)), on ωB97X-D3(BJ) structures, with a shared spin–orbit shift and, unless the value is vertical, zero-point energy. A member may never have been made. Each ion has the lowest form that any start reached. Other isomers weren't searched for, and may lie lower. Thresholds of attachment aren't checked against measurements."], "members": [{"member": "e⁻ + CoCp(CO)2 → CoCp(CO)⁻ + CO (X = Cp)", "note": "ωB97M-V is 0.55 eV from CCSD(T) for this value, so the main value is unsure. CCSD(T) is unsure, since its triples move it by 0.73 eV for this value. Its own record has more doubts.", "ωB97M-V": 0.28, "PBE0-D3(BJ)": 0.54, "r²SCAN-D4": 0.89, "B2GP-PLYP-D3(BJ)": 2.22, "CCSD(T)": 0.83}, {"member": "e⁻ + Co(MeCp)(CO)2 → Co(MeCp)(CO)⁻ + CO (X = MeCp, methylcyclopentadienyl)", "note": "The double hybrid lies 1.36 eV outside the other functionals' range for this value. Either side may be wrong, as where one determinant describes a species badly. In ωB97M-V, Co(MeCp)(CO)⁻ is a mixture of spins (⟨S²⟩ is 0.94, against 0.75 for a pure doublet), and no energy is corrected for that.", "ωB97M-V": 0.36, "PBE0-D3(BJ)": 0.63, "r²SCAN-D4": 0.99, "B2GP-PLYP-D3(BJ)": 2.34}, {"member": "e⁻ + Co(allyl)(CO)2 → Co(allyl)(CO)⁻ + CO (X = allyl, allyl)", "note": "ωB97M-V is 0.54 eV from CCSD(T) for this value, so the main value is unsure. CCSD(T) is unsure, since its triples move it by 0.65 eV for this value. Its own record has more doubts.", "ωB97M-V": 0.35, "PBE0-D3(BJ)": 0.59, "r²SCAN-D4": 0.9, "B2GP-PLYP-D3(BJ)": 2.05, "CCSD(T)": 0.89}, {"member": "e⁻ + CoH(CO)2 → CoH(CO)⁻ + CO (X = H)", "note": "The double hybrid lies 0.64 eV outside the other functionals' range for this value. Either side may be wrong, as where one determinant describes a species badly. In ωB97M-V, CoH(CO)⁻ is a mixture of spins (⟨S²⟩ is 1.04, against 0.75 for a pure doublet), and no energy is corrected for that.", "ωB97M-V": -0.22, "PBE0-D3(BJ)": -0.07, "r²SCAN-D4": -0.09, "B2GP-PLYP-D3(BJ)": 0.57, "CCSD(T)": -0.37}, {"member": "e⁻ + CoMe(CO)2 → CoMe(CO)⁻ + CO (X = Me)", "note": "In ωB97M-V, CoMe(CO)⁻ is a mixture of spins (⟨S²⟩ is 1.04, against 0.75 for a pure doublet), and no energy is corrected for that.", "ωB97M-V": -0.29, "PBE0-D3(BJ)": -0.12, "r²SCAN-D4": -0.17, "B2GP-PLYP-D3(BJ)": 0.42, "CCSD(T)": -0.5}, {"member": "e⁻ + Co(SiH3)(CO)2 → Co(SiH3)(CO)⁻ + CO (X = SiH3, silyl)", "note": "The methods disagree on the spin of Co(SiH3)(CO)2: the singlet is lower in r²SCAN-D4 and B2GP-PLYP-D3(BJ), by up to 0.77 eV. The relaxed Co(SiH3)(CO)2 is taken as the triplet in every method. In ωB97M-V, Co(SiH3)(CO)⁻ is a mixture of spins (⟨S²⟩ is 0.95, against 0.75 for a pure doublet), and no energy is corrected for that.", "ωB97M-V": -0.6, "PBE0-D3(BJ)": -0.45, "r²SCAN-D4": -0.48, "B2GP-PLYP-D3(BJ)": 0.06, "CCSD(T)": -0.79}, {"member": "e⁻ + Co(SiCl3)(CO)2 → Co(SiCl3)(CO)⁻ + CO (X = SiCl3, trichlorosilyl)", "note": "The methods disagree on the spin of Co(SiCl3)(CO)2: the singlet is lower in r²SCAN-D4 and B2GP-PLYP-D3(BJ), by up to 0.83 eV. The relaxed Co(SiCl3)(CO)2 is taken as the triplet in every method. In the reference determinant of B2GP-PLYP-D3(BJ), Co(SiCl3)(CO)⁻ is a mixture of spins (⟨S²⟩ is 1.62, against 0.75 for a pure doublet), which makes B2GP-PLYP-D3(BJ) less sure.", "ωB97M-V": -1.25, "PBE0-D3(BJ)": -1.09, "r²SCAN-D4": -1.03, "B2GP-PLYP-D3(BJ)": -1.08}, {"member": "e⁻ + CoF(CO)2 → CoF(CO)⁻ + CO (X = F)", "note": "In the reference determinant of B2GP-PLYP-D3(BJ), CoF(CO)2 is a mixture of spins (⟨S²⟩ is 2.24, against 2.00 for a pure triplet), which makes B2GP-PLYP-D3(BJ) less sure. In ωB97M-V, CoF(CO)⁻ is a mixture of spins (⟨S²⟩ is 1.01, against 0.75 for a pure doublet), and no energy is corrected for that.", "ωB97M-V": -0.67, "PBE0-D3(BJ)": -0.52, "r²SCAN-D4": -0.58, "B2GP-PLYP-D3(BJ)": -0.25, "CCSD(T)": -0.88}, {"member": "e⁻ + CoCl(CO)2 → CoCl(CO)⁻ + CO (X = Cl)", "note": "In ωB97M-V, CoCl(CO)⁻ is a mixture of spins (⟨S²⟩ is 0.95, against 0.75 for a pure doublet), and no energy is corrected for that.", "ωB97M-V": -0.8, "PBE0-D3(BJ)": -0.66, "r²SCAN-D4": -0.73, "B2GP-PLYP-D3(BJ)": -0.32, "CCSD(T)": -1.03}, {"member": "e⁻ + CoBr(CO)2 → CoBr(CO)⁻ + CO (X = Br)", "note": "In ωB97M-V, CoBr(CO)⁻ is a mixture of spins (⟨S²⟩ is 0.94, against 0.75 for a pure doublet), and no energy is corrected for that.", "ωB97M-V": -0.82, "PBE0-D3(BJ)": -0.68, "r²SCAN-D4": -0.74, "B2GP-PLYP-D3(BJ)": -0.35, "CCSD(T)": -1.05}, {"member": "e⁻ + CoI(CO)2 → CoI(CO)⁻ + CO (X = I)", "note": "In ωB97M-V, CoI(CO)⁻ is a mixture of spins (⟨S²⟩ is 0.92, against 0.75 for a pure doublet), and no energy is corrected for that.", "ωB97M-V": -0.85, "PBE0-D3(BJ)": -0.7, "r²SCAN-D4": -0.75, "B2GP-PLYP-D3(BJ)": -0.42, "CCSD(T)": -1.06}], "agreement": {"margin": 0.05, "all methods": {"on_each_member's_sign": {"agree": 8, "disagree": 3}, "on_each_pair's_order": {"agree": 49, "disagree": 1, "too_close_to_tell": 5}}, "PBE0-D3(BJ) against ωB97M-V": {"on_each_member's_sign": {"agree": 11, "disagree": 0}, "on_each_pair's_order": {"agree": 49, "disagree": 0, "too_close_to_tell": 6}, "mean_difference": 0.18, "mean_absolute_difference_as_percent_of_the_mean_size": 30.5, "mean_absolute_difference_in_changes_between_members_as_percent_of_their_mean_size": 8.2}, "r²SCAN-D4 against ωB97M-V": {"on_each_member's_sign": {"agree": 11, "disagree": 0}, "on_each_pair's_order": {"agree": 50, "disagree": 0, "too_close_to_tell": 5}, "mean_difference": 0.247, "mean_absolute_difference_as_percent_of_the_mean_size": 41.9, "mean_absolute_difference_in_changes_between_members_as_percent_of_their_mean_size": 37.0}, "B2GP-PLYP-D3(BJ) against ωB97M-V": {"on_each_member's_sign": {"agree": 8, "disagree": 3}, "on_each_pair's_order": {"agree": 50, "disagree": 1, "too_close_to_tell": 4}, "mean_difference": 0.886, "mean_absolute_difference_as_percent_of_the_mean_size": 150.2, "mean_absolute_difference_in_changes_between_members_as_percent_of_their_mean_size": 112.0}, "CCSD(T) against ωB97M-V": {"on_each_member's_sign": {"agree": 9, "disagree": 0}, "on_each_pair's_order": {"agree": 33, "disagree": 0, "too_close_to_tell": 3}, "mean_difference": -0.0378, "mean_absolute_difference_as_percent_of_the_mean_size": 51.6, "mean_absolute_difference_in_changes_between_members_as_percent_of_their_mean_size": 57.8}}}]}